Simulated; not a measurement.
{"material": "amorphous Ca₃₆B₃₅Al₂₉ oxide", "nominal_atomic_percent": {"Al": 12.5, "B": 15.09, "Ca": 15.52, "O": 56.9}, "how_its_cells_were_made": "The learned potential PET-MAD-S 1.6 cooled 6 melts of about 102 atoms (starting temperature 3400 to 4100 K) at 93 to 110 K/ps, with its pressure corrected to DFT's, to 45% of their starting temperature, and then to 300 K in a few ps. VASP, in r²SCAN+rVV10 without spin, then relaxed each glass's atoms and volume at 0 K. Springs kept the hot anions from pairing. So fast a quench leaves more disorder than a real glass has, and the composition may really crystallise or unmix.", "cell": "Number 3 of 6. One cell's values scatter about the glass's.", "atoms_in_the_cell": {"Al": 13, "B": 15, "Ca": 15, "O": 57}, "structure": {"method": "A learned potential's quench, last relaxed in r²SCAN+rVV10 by our DFT code.", "cubic_cell_side_angstrom": 10.638, "positions_angstrom": {"Al": [[5.9, 9.33, 10.52], [10.18, 9.38, 5.8], [3.39, 10.35, 9.54], [2.01, 2.48, 9.11], [4.37, 3.5, 1.56], [8.11, 3.27, 8.92], [2.25, 9.67, 4.11], [0.12, 3.94, 0.17], [8.64, 8.65, 1.08], [0.63, 3.41, 5.74], [3.82, 0.45, 1.75], [9.88, 8.08, 8.48], [6.73, 10.29, 2.78]], "B": [[9.48, 5.2, 7.1], [1.72, 8.46, 9.63], [7.71, 8.81, 4.7], [7.16, 1.02, 9.99], [3.83, 5.33, 6.36], [9.4, 0.45, 2.27], [5.26, 2.01, 3.48], [3.58, 2.85, 5.17], [10.12, 4.15, 3.12], [5.23, 5.09, 4.61], [5.19, 8.5, 8.25], [5.72, 1.94, 5.92], [10.17, 1.86, 7.47], [9.18, 6.92, 5.37], [6.28, 4.75, 10.57]], "Ca": [[1.52, 5.86, 8.05], [1.25, 8.7, 1.62], [2.6, 0.57, 6.61], [8.04, 3.2, 5.35], [1.65, 2.43, 2.39], [7.33, 5.92, 3.05], [7.57, 10.49, 7.33], [2.87, 5.49, 0.04], [7.98, 2.77, 1.59], [2.42, 5.82, 3.8], [6.85, 6.0, 7.3], [4.61, 8.11, 5.19], [4.86, 3.2, 8.51], [8.88, 5.98, 10.49], [10.28, 0.71, 10.21]], "O": [[8.81, 7.12, 1.83], [8.53, 9.76, 5.2], [1.01, 8.01, 8.56], [9.79, 9.82, 1.76], [1.08, 2.49, 10.59], [9.14, 3.61, 10.3], [6.14, 1.84, 4.61], [2.88, 6.25, 6.15], [5.28, 0.63, 2.73], [9.38, 6.41, 8.03], [9.07, 1.7, 8.29], [6.43, 4.75, 5.06], [4.0, 4.41, 5.15], [8.15, 0.85, 0.22], [6.76, 2.29, 9.63], [3.57, 2.01, 1.09], [7.98, 7.46, 4.83], [6.64, 1.88, 6.88], [2.23, 2.76, 5.59], [8.97, 5.65, 5.78], [4.41, 2.24, 6.23], [7.04, 5.01, 1.01], [10.19, 1.5, 2.04], [0.02, 4.25, 1.88], [5.91, 8.27, 7.11], [0.8, 1.7, 7.99], [5.74, 3.01, 2.56], [2.37, 7.68, 10.5], [8.79, 4.06, 3.35], [10.05, 2.17, 6.13], [4.34, 10.05, 0.38], [4.96, 4.33, 0.07], [0.16, 4.62, 6.94], [2.34, 10.57, 2.53], [4.05, 9.31, 8.27], [4.74, 5.22, 7.32], [5.66, 7.98, 9.46], [3.29, 1.29, 8.83], [8.47, 4.21, 7.46], [0.92, 10.19, 5.18], [6.91, 9.22, 1.32], [10.29, 7.64, 5.5], [6.85, 4.8, 9.3], [4.94, 6.17, 3.87], [6.53, 10.56, 9.41], [0.46, 4.08, 4.13], [9.64, 9.49, 7.49], [9.15, 8.39, 10.04], [6.54, 9.11, 4.07], [8.16, 0.62, 2.88], [2.2, 8.02, 3.48], [3.87, 2.3, 3.89], [3.02, 4.51, 2.04], [1.69, 9.86, 9.92], [3.61, 9.98, 5.12], [2.71, 4.02, 8.81], [0.62, 5.44, 10.16]]}}, "density": {"method": "The volume that VASP's r²SCAN+rVV10 gave after the learned potential's quench.", "known_error": "It was 4% from the measured density (root mean square) in 45 oxide glasses and dense films.", "g_per_cm3": 2.79}, "thermal_conductivity": {"method": "Calculated by the harmonic theory of Allen and Feldman, in r²SCAN+rVV10 without spin, by our plane-wave PAW DFT code. That relaxed the cell's atoms again at its volume, to 0.003 eV/Å, and found its force constants by perturbation theory, at 500 eV and Γ. They were interpolated to 4×4×4 wavevectors, with the long-ranged forces of the Born charges. A mode's diffusivity sums its couplings to the others by the heat flux, and we gave that sum's delta function a Gaussian's standard deviation of 1.3 meV, which is four spacings of the lower half of the modes. The modes have Bose–Einstein statistics, and the structure is frozen at every temperature. Anharmonicity, the long free paths of sound waves, any electrons' heat and a film's interfaces are left out.", "known_error": "It usually reads low, and it failed its check on films. For about 55 bulk oxide glasses at room temperature, it gave a median 0.8 of the measured value, and 0.65 to 1.1 for eight in ten. About a quarter of those were measured as diffusivities, which we multiplied by our own heat capacities. For 19 oxide and nitride films the median was 0.8 too, but that range was 0.5 to 1.6, and it predicted the changes between one laboratory's films no better than assuming none. In–Zn and In–Ga–Zn oxides read 0.45 to 0.75, and no oxide of Hf or Zr could be checked. Other temperatures are nearly unchecked, and the cold values can be much lower still, as Si₃N₄'s was at 100 K.", "at_300_k_w_per_m_k": 0.856, "along_x_y_and_z_at_300_k_w_per_m_k": [0.913, 0.752, 0.904], "by_temperature_w_per_m_k": {"100 K": 0.459, "150 K": 0.628, "200 K": 0.735, "250 K": 0.806, "300 K": 0.856, "400 K": 0.92, "500 K": 0.957, "600 K": 0.981}}, "dielectric_response": {"method": "Perturbation theory in r²SCAN+rVV10 by our DFT code, on a shifted 2×2×2 mesh, with the ions' part from the harmonic modes at Γ. One soft mode can dominate that part in a cell.", "known_error": "These weren't themselves checked against measurements. In 356 oxide cells both constants were a median 2% above those of a method in VASP, whose static constant erred by about 25% against measured oxides. That one was 1.6 to 1.8 times too high for five of nine films with much La or Zr, and only 0.4 to 0.6 of the four highest measured constants, those of Nb₂O₅, SrTa₂O₆, LaLuO₃ and a bismuth borate.", "electronic_dielectric_constant": 2.74, "static_dielectric_constant": 7.93, "mean_born_charges_e": {"Al": 2.6, "B": 2.12, "Ca": 2.35, "O": -1.77}}, "run_times": ["r²SCAN+rVV10 relaxation, perturbation theory with a field and Allen–Feldman sums in our DFT code (100 atoms): 573 s on 16 vCPUs (AMD EPYC)."]}